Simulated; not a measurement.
{"formula": "CaRu2O6", "space_group": "P-31m", "property": "relaxed structure and formation energy", "method": {"name": "r²SCAN", "program": "dft", "known_error": "On oxides and halides in our tests, it missed measured formation enthalpies by 0.07 eV per atom and volumes by 1% on average. Its competing phases and elements may have used any of our builds. Put on one zero, their energies agreed within 0.13 meV per atom in nine of ten, but about one magnetic run in fifty ended in another state."}, "notes": ["A learned potential took the relaxation's first steps, and DFT finished it. No distortion of lower symmetry was looked for, except any that an order of spins or orbitals brings, so the crystal may be unstable against one.", "The hull is built from a list of measured and predicted phases of these elements, in the same method. Most of those were relaxed by a learned potential and then loosely by DFT, which in a few left the potential's cell as it was.", "In our tests the cohesive energies of 22 transition metals missed by 0.4 eV per atom on average, and a compound carries its elements' errors in proportion.", "The formation energy is relative to fcc Ca, hcp Ru and O₂ molecules.", "Its gap is called direct or indirect in the zone of the magnetic cell, which is twice as large as the crystal's primitive cell and folds its bands.", "The calculation leaves out spin–orbit coupling, which is strong on Ru, and can change or remove the moments, and with them the order and any gap.", "r²SCAN can choose the wrong magnetic order, or give one to a crystal that really has none."], "caution": "Some of these results are doubtful; see the notes after them.", "values": {"formation_energy_eV_per_atom": -1.656, "energy_above_hull_meV_per_atom": 0, "cohesive_energy_eV_per_atom": 5.18, "band_gap_eV": 1.1, "gap_is_direct": false, "least_direct_gap_eV": 1.26, "density_g_per_cm3": 4.93, "volume_Å3_per_atom": 12.65, "magnetic_order": "antiferromagnetic", "kind_of_order_is_decided_in_this_method": true, "net_moment_μB_per_formula_unit": 0.0, "dimensions_of_bonding": 3, "is_polar": false, "nearest_neighbours_Å": {"Ru–O": 1.94, "Ca–O": 2.38}, "neighbours": {"Ca": "6 O at 2.38 Å [CaO₆ octahedron]", "Ru": "6 O at 1.94 Å [RuO₆ octahedron, angles 79 to 94°]", "O": "2 Ru at 1.94 Å (101° apart) and 1 Ca at 2.38 Å"}, "shortest_distances_of_other_pairs_Å": {"Ru–Ru": 2.99, "Ca–Ru": 3.87}, "lowest_mixture_of_other_formulas": [{"formula": "Ca2Ru2O7", "space_group": "Ima2", "share_of_atoms": 0.611, "formation_energy_eV_per_atom": -1.983, "structure_is_by_analogy": true}, {"formula": "Ru2O5", "space_group": "C2/c", "share_of_atoms": 0.389, "formation_energy_eV_per_atom": -1.031, "structure_is_from": "Alexandria"}], "energy_above_that_mixture_meV_per_atom": -43}, "structure": {"cell": {"a": 5.176, "c": 4.906}, "sites": [["Ca", "1a", 0, 0, 0], ["Ru", "2d", "1/3", "2/3", 0.5], ["O", "6k", 0.3713, 0, 0.287]], "relaxed_in": "r²SCAN", "before_relaxation": {"source": "a calculated one from the Alexandria database", "space_group": "P-31m", "cell": {"a": 5.274, "c": 4.871}, "sites": [["Ca", "1a", 0, 0, 0], ["Ru", "2d", "1/3", "2/3", 0.5], ["O", "6k", 0.3758, 0, 0.287]]}}, "notes_on_the_results": {"notes": ["Through its 6 O, Ca shares corners with 12 Ru. Through its 6 O, Ru shares edges with 3 Ru, and corners with 6 Ca.", "Another structure of this formula, one built by analogy with a form of CaTa₂O₆, in space group Pnma, lies 2 meV per atom below the crystal, which counts as a tie, and its volume is about 8% smaller.", "The relaxed crystal is itself among the listed phases, one built by analogy with a form of SrRu₂O₆.", "Without a U, the gap in r²SCAN of a compound with moments on an open d shell can be several times too narrow."]}, "run_times": {"relaxation_and_ground_state": ["The learned potential PET-MAD, first guess at the structure, which DFT may not use (9 atoms): 12 s on 4 vCPUs (AMD EPYC).", "r²SCAN single point, 11 runs: from 5 s (9 atoms, 192 k-points, spin-polarised, light settings) to 19 s (9 atoms, 8×8×8 k-mesh, spin-polarised) on 4 vCPUs, summing to 2.1 min.", "r²SCAN single point, 2 runs (18 atoms, 96 k-points, spin-polarised, light settings): 8 to 9 s each on 16 vCPUs (AMD EPYC).", "r²SCAN relaxation (9 atoms, 392 k-points, spin-polarised, 7 steps): 7 s on 16 vCPUs (AMD EPYC 9R45).", "r²SCAN relaxation (18 atoms, 48 k-points, spin-polarised, 6 steps): 27 s on 4 vCPUs (Intel Xeon Platinum 8488C).", "r²SCAN single point with band energies, 3 runs (18 atoms, 196 k-points, spin-polarised): from 20 s (bands at 16 k-points) to 1.9 min (bands at 52 k-points) on 4 vCPUs, summing to 2.6 min.", "Together these used 28 vCPU-minutes."]}}